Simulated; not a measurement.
{"material": "amorphous Si₆₄Ge₃₆ oxide", "nominal_atomic_percent": {"Ge": 12.0, "O": 66.67, "Si": 21.33}, "how_its_cells_were_made": "The learned potential PET-MAD-S 1.6 cooled 6 melts of about 100 atoms (starting temperature 3900 to 4500 K) at 87 to 99 K/ps, with its pressure corrected to DFT's, to 45% of their starting temperature, and then to 300 K in a few ps. VASP, in r²SCAN+rVV10 without spin, then relaxed each glass's atoms and volume at 0 K. Springs kept the hot anions from pairing. So fast a quench leaves more disorder than a real glass has, and the composition may really crystallise or unmix.", "cell": "Number 6 of 6. One cell's values scatter about the glass's.", "atoms_in_the_cell": {"Ge": 12, "O": 68, "Si": 22}, "structure": {"method": "A learned potential's quench, last relaxed in r²SCAN+rVV10 by our DFT code.", "cubic_cell_side_angstrom": 11.54, "positions_angstrom": {"Ge": [[4.45, 1.76, 0.47], [1.04, 7.92, 2.22], [4.62, 2.59, 4.66], [11.3, 10.15, 3.74], [7.69, 1.35, 4.47], [1.17, 0.45, 0.49], [6.66, 6.94, 1.67], [11.13, 5.21, 1.26], [7.93, 11.38, 11.33], [8.57, 4.69, 2.71], [3.78, 11.36, 7.32], [7.33, 2.4, 1.33]], "O": [[1.17, 7.6, 8.41], [3.08, 2.81, 0.57], [2.61, 9.2, 5.87], [4.45, 8.66, 0.14], [11.07, 8.82, 10.07], [0.43, 1.75, 5.53], [2.44, 0.33, 10.8], [6.08, 6.26, 0.18], [3.66, 10.36, 3.5], [4.76, 9.96, 6.88], [8.29, 6.75, 10.42], [0.11, 9.41, 2.21], [7.38, 11.2, 4.34], [4.38, 0.19, 1.26], [9.16, 1.69, 5.42], [11.42, 10.93, 0.11], [5.33, 4.21, 4.69], [1.65, 3.65, 10.02], [8.69, 4.52, 9.1], [3.99, 3.34, 8.81], [6.32, 5.58, 9.11], [8.6, 9.5, 5.94], [1.3, 10.7, 4.32], [2.42, 10.94, 8.37], [6.15, 1.83, 5.2], [9.21, 10.77, 10.31], [3.05, 3.0, 5.38], [8.92, 9.29, 3.28], [3.68, 7.64, 7.77], [6.56, 2.92, 8.83], [10.25, 5.2, 11.28], [4.91, 1.04, 7.85], [1.74, 2.7, 7.57], [7.16, 4.4, 6.82], [6.78, 6.32, 5.17], [1.93, 0.3, 2.05], [8.03, 1.88, 2.84], [3.97, 1.52, 3.42], [0.56, 2.06, 0.3], [8.24, 10.96, 1.45], [8.16, 6.37, 2.42], [11.36, 6.71, 2.11], [10.58, 11.2, 6.45], [10.95, 8.99, 5.01], [10.46, 6.47, 8.98], [3.07, 6.87, 10.16], [2.41, 5.28, 8.12], [7.99, 4.18, 4.29], [1.15, 4.53, 0.93], [6.61, 8.78, 4.32], [4.4, 10.24, 9.68], [6.48, 10.54, 10.96], [5.62, 2.63, 1.42], [9.64, 8.95, 0.65], [2.07, 8.16, 3.6], [4.56, 7.66, 5.35], [7.87, 4.04, 1.24], [5.02, 1.49, 10.41], [5.43, 6.88, 2.92], [10.46, 0.14, 3.86], [2.82, 0.6, 6.09], [10.48, 8.74, 7.58], [7.13, 8.59, 1.36], [2.15, 7.54, 0.96], [6.16, 8.16, 9.81], [2.16, 9.3, 10.58], [10.26, 4.34, 2.53], [7.81, 1.57, 11.4]], "Si": [[10.18, 9.61, 6.3], [10.37, 9.87, 11.06], [2.57, 6.81, 8.61], [5.12, 2.2, 8.96], [11.18, 7.9, 8.76], [10.59, 0.87, 5.34], [5.44, 9.39, 10.58], [6.68, 6.68, 10.25], [7.89, 9.7, 4.51], [3.47, 0.19, 2.63], [2.45, 9.59, 4.31], [6.79, 4.72, 5.27], [1.96, 1.99, 6.12], [2.99, 8.07, 11.25], [8.5, 9.38, 1.71], [2.83, 10.59, 9.88], [5.83, 7.39, 4.42], [9.44, 5.7, 9.97], [3.95, 8.58, 6.51], [1.62, 3.27, 0.04], [7.2, 4.36, 8.44], [2.44, 3.74, 8.61]]}}, "density": {"method": "The volume that VASP's r²SCAN+rVV10 gave after the learned potential's quench.", "known_error": "It was 4% from the measured density (root mean square) in 45 oxide glasses and dense films.", "g_per_cm3": 2.78}, "thermal_conductivity": {"method": "Calculated by the harmonic theory of Allen and Feldman, in r²SCAN+rVV10 without spin, by our plane-wave PAW DFT code. That relaxed the cell's atoms again at its volume, to 0.003 eV/Å, and found its force constants by perturbation theory, at 500 eV and Γ. They were interpolated to 4×4×4 wavevectors, with the long-ranged forces of the Born charges. A mode's diffusivity sums its couplings to the others by the heat flux, and we gave that sum's delta function a Gaussian's standard deviation of 1.4 meV, which is four spacings of the lower half of the modes. The modes have Bose–Einstein statistics, and the structure is frozen at every temperature. Anharmonicity, the long free paths of sound waves, any electrons' heat and a film's interfaces are left out.", "known_error": "It usually reads low, and it failed its check on films. For about 55 bulk oxide glasses at room temperature, it gave a median 0.8 of the measured value, and 0.65 to 1.1 for eight in ten. About a quarter of those were measured as diffusivities, which we multiplied by our own heat capacities. For 19 oxide and nitride films the median was 0.8 too, but that range was 0.5 to 1.6, and it predicted the changes between one laboratory's films no better than assuming none. In–Zn and In–Ga–Zn oxides read 0.45 to 0.75, and no oxide of Hf or Zr could be checked. Other temperatures are nearly unchecked, and the cold values can be much lower still, as Si₃N₄'s was at 100 K.", "at_300_k_w_per_m_k": 0.729, "along_x_y_and_z_at_300_k_w_per_m_k": [0.714, 0.707, 0.764], "by_temperature_w_per_m_k": {"100 K": 0.412, "150 K": 0.544, "200 K": 0.627, "250 K": 0.685, "300 K": 0.729, "400 K": 0.788, "500 K": 0.825, "600 K": 0.85}}, "dielectric_response": {"method": "Perturbation theory in r²SCAN+rVV10 by our DFT code, on a shifted 2×2×2 mesh, with the ions' part from the harmonic modes at Γ. One soft mode can dominate that part in a cell.", "known_error": "These weren't themselves checked against measurements. In 356 oxide cells both constants were a median 2% above those of a method in VASP, whose static constant erred by about 25% against measured oxides. That one was 1.6 to 1.8 times too high for five of nine films with much La or Zr, and only 0.4 to 0.6 of the four highest measured constants, those of Nb₂O₅, SrTa₂O₆, LaLuO₃ and a bismuth borate.", "electronic_dielectric_constant": 2.32, "static_dielectric_constant": 4.48, "mean_born_charges_e": {"Ge": 3.19, "O": -1.62, "Si": 3.26}}, "run_times": ["r²SCAN+rVV10 relaxation, perturbation theory with a field and Allen–Feldman sums in our DFT code (102 atoms): 583 s on 16 vCPUs (AMD EPYC)."]}